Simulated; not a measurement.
{"formula": "K3Na2TlF6", "space_group": "C2/m", "property": "spin–orbit splittings at the band edges", "method": {"name": "r²SCAN with spin–orbit coupling", "program": "dft", "known_error": "In our tests on 11 semiconductors with no atom heavier than tellurium, r²SCAN's split-off energies were typically 5% under the measured ones (in Carrier and Wei, arXiv:cond-mat/0403409), while its gaps are usually too narrow, and its spin splittings have had only one test against measurement (Sakano et al., arXiv:1205.3005)."}, "notes": ["The bands, and so the gap, were made self-consistent with spin–orbit coupling, with no atom moved.", "The crystal has an inversion, which with time reversal keeps every level twofold, so no band's spins are split.", "Coordinates of k are in the reciprocal axes of the conventional cell.", "The remaining notes are on the crystal's structure and ground state.", "Without spin–orbit coupling, the gap in r²SCAN of a halide of Tl or Pb is typically about 10% too narrow.", "With spin–orbit coupling a gap in r²SCAN is usually too narrow, so it needn't be nearer the real one than the gap without."], "structure": {"cell": {"a": 15.795, "b": 3.638, "c": 7.358, "beta": 103.22}, "sites": [["K", "2a", 0, 0, 0], ["K", "4i", 0.3358, 0, 0.6712], ["Na", "4i", 0.3275, 0, 0.1541], ["Tl", "2c", 0, 0, 0.5], ["F", "4i", 0.1728, 0, 0.6099], ["F", "4i", 0.1749, 0, 0.0699], ["F", "4i", 0.4839, 0, 0.2274]], "relaxed_in": "r²SCAN", "starting_structure": "a calculated one from the Alexandria database"}, "values": {"r²SCAN_gap_without_the_coupling_eV": 4.27, "r²SCAN_gap_with_the_coupling_eV": 3.99, "valence_top_at": "zone-boundary point k = (0.5, 0.5, −0.5)", "conduction_bottom_at": "zone-boundary point k = (0.5, 0.5, −0.5)", "valence_spin_splitting_meV": 0, "valence_spin_splitting_coefficient_α_eV_Å": 0, "conduction_spin_splitting_meV": 0, "conduction_spin_splitting_coefficient_α_eV_Å": 0}, "ground_state": {"method": "r²SCAN", "program": "dft", "energy_above_hull_meV_per_atom": 61, "magnetic_order": "none"}, "notes_on_the_results": {"notes": ["Without the coupling, neither edge is a threefold level that lies clear of the other bands, so no split-off energy is given."]}, "run_times": {"this_property": ["r²SCAN+SOC single point with band energies (12 atoms, 60 k-points, with a search for the band edges over many further k-points): 14 s on 16 vCPUs (AMD EPYC)."]}}